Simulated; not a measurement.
{"formula": "Be2(PO4)(OH)·2H2O", "space_group": "P2_1/c", "property": "relaxed structure and formation energy", "method": {"name": "r²SCAN+rVV10", "program": "dft", "known_error": "On layered crystals in our tests, it missed measured formation enthalpies by 0.08 eV per atom and volumes by 1.9% on average. Its competing phases and elements may have used any of our builds. Put on one zero, their energies agreed within 0.13 meV per atom in nine of ten, but about one magnetic run in fifty ended in another state."}, "notes": ["A learned potential took the relaxation's first steps, and DFT finished it. No distortion of lower symmetry was looked for, except any that an order of spins or orbitals brings, so the crystal may be unstable against one.", "The hull is built from a list of measured and predicted phases of these elements, in the same method. Most of those were relaxed by a learned potential and then loosely by DFT, which in a few left the potential's cell as it was.", "The formation energy leaves out zero-point energy, which matters with so much hydrogen.", "A label such as Be1 counts that element's sites, in the structure's order.", "The formation energy is relative to hcp Be, H₂ molecules, black P (measured enthalpies usually start from red P or else from white P, which lies higher) and O₂ molecules.", "The gap in r²SCAN+rVV10 is typically 20 to 30% too narrow, by our tests."], "caution": "Some of these results are doubtful; see the notes after them.", "values": {"formation_energy_eV_per_atom": -1.955, "energy_above_hull_meV_per_atom": 0, "cohesive_energy_eV_per_atom": 4.82, "band_gap_eV": 6.34, "gap_is_direct": false, "least_direct_gap_eV": 6.37, "density_g_per_cm3": 2.07, "volume_Å3_per_atom": 8.89, "magnetic_order": "none", "dimensions_of_bonding": 2, "is_polar": false, "nearest_neighbours_Å": {"H–O": 0.96, "P–O": 1.53, "Be–O": 1.59}, "neighbours": {"Be1 and Be2": "4 O at 1.59 to 1.69 Å [BeO₄ tetrahedron, angles 103 to 115°]", "H1": "1 O at 0.99 Å, facing 1 O at 1.76 Å (O–H···O 177°)", "H2": "1 O at 0.96 Å, facing 1 O at 2.18 Å (O–H···O 158°)", "H3, H4 and H5": "1 O at 0.99 Å, facing 1 O at 1.63 to 1.65 Å (O–H···O 170 to 176°)", "P": "4 O (1 at 1.53 and 3 at 1.54 Å)", "O1, O2, O3 and O6": "1 P at 1.53 to 1.54 Å and 1 Be at 1.61 to 1.63 Å", "O4": "1 H at 0.96 Å and 2 Be at 1.59 and 1.60 Å (Be–O–Be 124°)", "O5 and O7": "2 H at 0.99 Å (105 to 108° apart) and 1 Be at 1.63 to 1.69 Å"}, "shortest_distances_of_other_pairs_Å": {"Be–Be": 2.82}, "lowest_mixture_of_other_formulas": [{"formula": "Be3(PO4)2·2H2O", "space_group": "C2/c", "share_of_atoms": 0.633, "formation_energy_eV_per_atom": -2.242, "structure_is_from": "the Materials Project"}, {"formula": "H2O", "space_group": "R-3", "share_of_atoms": 0.2, "formation_energy_eV_per_atom": -1.067, "structure_is_from": "the Materials Project"}, {"formula": "Be(OH)2", "space_group": "P2_12_12_1", "share_of_atoms": 0.167, "formation_energy_eV_per_atom": -1.857, "structure_is_from": "the Materials Project"}], "energy_above_that_mixture_meV_per_atom": -12}, "structure": {"cell": {"a": 6.283, "b": 10.988, "c": 8.737, "beta": 117.84}, "sites": [["Be", "4e", 0.0736, 0.1994, 0.0542], ["Be", "4e", 0.3153, 0.0752, 0.6267], ["H", "4e", 0.2008, 0.0202, 0.9812], ["H", "4e", 0.2378, 0.1899, 0.7966], ["H", "4e", 0.3071, 0.5347, 0.8612], ["H", "4e", 0.2997, 0.659, 0.7624], ["H", "4e", 0.4255, 0.0885, 0.125], ["P", "4e", 0.083, 0.6176, 0.2072], ["O", "4e", 0.0886, 0.7462, 0.1398], ["O", "4e", 0.0944, 0.6233, 0.3867], ["O", "4e", 0.152, 0.0548, 0.4202], ["O", "4e", 0.2316, 0.1964, 0.6845], ["O", "4e", 0.2612, 0.102, 0.0279], ["O", "4e", 0.3041, 0.5451, 0.2289], ["O", "4e", 0.4052, 0.5919, 0.8328]], "relaxed_in": "r²SCAN+rVV10", "before_relaxation": {"source": "a guess, made by putting other elements into another crystal's structure, and relaxing or resizing it with learned potentials", "space_group": "P2_1/c", "cell": {"a": 6.472, "b": 10.985, "c": 9.123, "beta": 117.78}, "sites": [["Be", "4e", 0.071, 0.1992, 0.0543], ["Be", "4e", 0.3041, 0.0713, 0.6214], ["H", "4e", 0.2024, 0.0182, 0.9814], ["H", "4e", 0.2131, 0.1868, 0.7765], ["H", "4e", 0.3187, 0.5317, 0.8583], ["H", "4e", 0.3186, 0.6547, 0.7659], ["H", "4e", 0.4157, 0.0864, 0.1249], ["P", "4e", 0.0708, 0.6203, 0.2008], ["O", "4e", 0.0801, 0.7492, 0.1356], ["O", "4e", 0.0812, 0.6273, 0.3736], ["O", "4e", 0.1583, 0.057, 0.4208], ["O", "4e", 0.225, 0.1946, 0.6758], ["O", "4e", 0.2573, 0.0985, 0.0331], ["O", "4e", 0.2853, 0.5461, 0.2218], ["O", "4e", 0.415, 0.5857, 0.8285]]}}, "notes_on_the_results": {"notes": ["Through its 4 O, each Be shares corners with 1 Be (Be–O–Be 124°) and 2 P. Through its 4 O, P shares corners with 4 Be.", "The strongest bonds, judged by their lengths, form layers, and the shortest contact between those is H–O at 1.63 Å. Between atoms other than H it is O–O at 2.61 Å.", "Learned potentials relaxed some other structures of this formula and put them higher, and DFT didn't calculate them, so one may still be lower.", "The relaxed crystal is itself among the listed phases, one built by analogy with a form of Be₂H₅AsO₇.", "No moments survive from a start with parallel spins.", "The band gap is indirect, from a point near k = (0.06, 0, −0.46) to Γ. The least direct gap lies at Γ. Here k is in the reciprocal axes of the conventional cell."]}, "run_times": {"relaxation_and_ground_state": ["The learned potential PET-MAD, first guess at the structure, which DFT may not use (60 atoms): 25 s on 4 vCPUs (AMD EPYC).", "r²SCAN+rVV10 single point (60 atoms, 20 k-points, spin-polarised): 15 s on 16 vCPUs (Intel Xeon).", "r²SCAN+rVV10 relaxation, 2 runs (60 atoms): 34 s (90 k-points, 2 steps) and 42 s (20 k-points, 8 steps) on 16 vCPUs (Intel Xeon).", "r²SCAN+rVV10 single point with band energies, 3 runs (60 atoms, 20 k-points): from 16 s (bands at 37 k-points) to 49 s (bands at 30 k-points) on 16 vCPUs (Intel Xeon), summing to 97 s.", "Together these used 52 vCPU-minutes."]}}